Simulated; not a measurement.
{"formula": "Cr3TeO8", "space_group": "P6_3mc", "property": "relaxed structure and formation energy", "method": {"name": "r²SCAN+U (U = 1 eV on Cr)", "program": "dft", "known_error": "On oxides and halides with a U in our tests, it missed measured formation enthalpies by 0.03 eV per atom and volumes by 1% on average. Its competing phases and elements may have used any of our builds. Put on one zero, their energies agreed within 0.13 meV per atom in nine of ten, but about one magnetic run in fifty ended in another state."}, "notes": ["A learned potential took the relaxation's first steps, and DFT finished it. No distortion of lower symmetry was looked for, except any that an order of spins or orbitals brings, so the crystal may be unstable against one.", "The values with spin–orbit coupling rest on a further run, with no atom moved and the spins started along c. All the others leave it out.", "The hull is built from a list of measured and predicted phases of these elements, in the same method. Most of those were relaxed by a learned potential and then loosely by DFT, which in a few left the potential's cell as it was.", "The energies of the metals with a U, and of O₂, F₂ and Cl₂, each have a shift that is fitted to measured formation enthalpies.", "A label such as O1 counts that element's sites, in the structure's order.", "The formation energy is relative to Cr's fitted energy, trigonal Te and O₂'s fitted energy.", "The relaxed crystal is itself among the listed phases, one from the Materials Project.", "In our tests on oxides, the gap in r²SCAN with a U missed measured ones by 0.5 eV on average, and was about as often too wide as too narrow.", "r²SCAN+U can choose the wrong magnetic order, or give one to a crystal that really has none."], "caution": "Some of these results are doubtful; see the notes after them.", "structure": {"cell": {"a": 5.877, "c": 9.05}, "sites": [["Cr", "6c", 0.1706, 0.8294, 0], ["Te", "2b", "1/3", "2/3", 0.2774], ["O", "2a", 0, 0, 0.0806], ["O", "2b", "1/3", "2/3", 0.8953], ["O", "6c", 0.1721, 0.8279, 0.3845], ["O", "6c", 0.4782, 0.5218, 0.131]], "relaxed_in": "r²SCAN+U (U = 1 eV on Cr)", "before_relaxation": {"source": "a calculated one from the Alexandria database", "space_group": "P6_3mc", "cell": {"a": 6.002, "c": 9.153}, "sites": [["Cr", "6c", 0.1707, 0.8293, 0], ["Te", "2b", "1/3", "2/3", 0.2782], ["O", "2a", 0, 0, 0.08], ["O", "2b", "1/3", "2/3", 0.8961], ["O", "6c", 0.1724, 0.8276, 0.3848], ["O", "6c", 0.4777, 0.5223, 0.1323]]}}, "values": {"formation_energy_eV_per_atom": -1.838, "energy_above_hull_meV_per_atom": 111, "band_gap_eV": 0.52, "gap_is_direct": false, "least_direct_gap_eV": 0.7, "density_g_per_cm3": 5.05, "volume_Å3_per_atom": 11.28, "magnetic_order": "ferromagnetic", "kind_of_order_is_decided_in_this_method": false, "net_moment_μB_per_formula_unit": 8.0, "formation_energy_with_spin_orbit_eV_per_atom": -1.832, "band_gap_with_spin_orbit_eV": 0.52, "dimensions_of_bonding": 3, "is_polar": true, "nearest_neighbours_Å": {"Cr–O": 1.88, "Te–O": 1.91}, "neighbours": {"Cr": "6 O at 1.88 to 2.03 Å [CrO₆ octahedron, angles 79 to 101°]", "Te": "6 O (3 at 1.91 and 3 at 1.98 Å) [TeO₆ octahedron, angles 80 to 96°]", "O1": "3 Cr at 1.88 Å", "O2": "3 Cr at 1.91 Å", "O3": "1 Te at 1.91 Å and 2 Cr at 2.03 Å", "O4": "2 Cr at 1.97 Å and 1 Te at 1.98 Å"}, "shortest_distances_of_other_pairs_Å": {"Cr–Cr": 2.87}, "lowest_mixture_of_other_formulas": [{"formula": "Cr2TeO6", "space_group": "P4_2/mnm", "share_of_atoms": 0.75, "formation_energy_eV_per_atom": -1.906}, {"formula": "CrO2", "space_group": "P4_2/mnm", "share_of_atoms": 0.25, "formation_energy_eV_per_atom": -2.077, "structure_is_from": "the Materials Project"}], "energy_above_that_mixture_meV_per_atom": 111}, "notes_on_the_results": {"notes": ["Through its 6 O, Cr shares edges with 4 Cr and 1 Te, and corners with 2 Te. Through its 6 O, Te shares edges with 3 Cr, and corners with 6 Cr.", "Learned potentials relaxed some other structures of this formula and put them higher, and DFT didn't calculate them. The nearest are in space groups C2/m and R-3m, and are estimated to lie about 60 and 85 meV per atom higher.", "The magnetic order is undecided, since the lowest states are too close to rank with confidence.", "Occupations of the d shells' natural orbitals, out of 1 for each spin, with U = 1 eV on Cr: Cr, majority 0.97 × 2, 0.83, 0.35, 0.32 and minority 0.27, 0.24, 0.12, 0.10, 0.08.", "The band gap is indirect, from a point near k = (0.39, 0.2, 0) to Γ. Both edges of the gap belong to the majority spin. The least direct gap within one spin lies at a point near k = (0.37, 0.24, 0). Here k is in the reciprocal axes of the conventional cell."]}, "run_times": {"relaxation_and_ground_state": ["The learned potential PET-OMat, first guess at the structure, which DFT may not use (24 atoms): 9 s on 4 vCPUs (AMD EPYC).", "r²SCAN+U single point, 8 runs (24 atoms): from 18 s (100 k-points, light settings) to 46 s (48 k-points, spin-polarised) on 4 vCPUs (AMD EPYC), summing to 3.9 min.", "r²SCAN+U single point, 17 runs (spin-polarised): from 13 s (24 atoms, 100 k-points, light settings) to 53 s (48 atoms, 72 k-points, light settings) on 16 vCPUs (AMD EPYC), summing to 8.3 min.", "r²SCAN+U search for the lowest filling of the orbitals (24 atoms, 18 k-points, spin-polarised, light settings): 22 s on 4 vCPUs (AMD EPYC).", "r²SCAN+U relaxation, 7 runs (spin-polarised): from 41 s (24 atoms, 100 k-points, 8 steps) to 71 s (48 atoms, 54 k-points, 7 steps) on 16 vCPUs (AMD EPYC), summing to 6.6 min.", "r²SCAN+U single point with band energies, 4 runs (24 atoms, spin-polarised): from 13 s (75 k-points, bands at 16 k-points) to 34 s (196 k-points, bands at 28 k-points) on 16 vCPUs (AMD EPYC), summing to 1.8 min.", "r²SCAN+U+SOC single point with band energies (24 atoms, 75 k-points, bands at 16 k-points): 27 s on 16 vCPUs (AMD EPYC).", "Together these used 4.9 vCPU-hours."]}}